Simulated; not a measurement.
{"formula": "Na2LiNp3Se6", "space_group": "C2/m", "property": "magnetic ground state among collinear orders", "method": {"name": "r²SCAN+rVV10", "program": "dft", "known_error": "On compounds of Ce, Yb and the actinides in our tests, it told rightly whether a magnet has a net moment or is an antiferromagnet in 29 of 41, and gave moments to 30 of 43 that have no magnetic order."}, "notes": ["The moments are spins alone, and a site's is that within a sphere whose radius is about 0.4 of its atom's shortest bond.", "A label such as Np1 counts that element's sites, in the structure's order.", "The values with spin–orbit coupling rest on a further run, with no atom moved and the spins started along c. All the others leave it out. A small change in an actinide's spin doesn't show that the coupling matters little.", "A partly filled 5f shell has several states in r²SCAN, and a calculation can end in one that is up to 0.1 eV per atom above the lowest, with another gap and another ranking of the magnetic orders.", "The moments on neptunium are the spins alone, without the orbital moment, which opposes the spin and is usually as large or larger. The real moments on neptunium, and their order, may be quite different, or they may vanish.", "r²SCAN puts the filled 5f levels of neptunium too high and the empty ones too low, so the real gap may be much wider than r²SCAN's.", "The ground state's two gaps alone don't show whether spin–orbit coupling has inverted the bands.", "With spin–orbit coupling a gap in r²SCAN+rVV10 is usually too narrow, unless the bands are inverted, so it needn't be nearer the real one than the gap without."], "caution": "Some of these results are doubtful; see the notes after them.", "structure": {"cell": {"a": 7.301, "b": 12.642, "c": 7.153, "beta": 109.9}, "sites": [["Na", "4g", 0, 0.3339, 0], ["Li", "2a", 0, 0, 0], ["Np", "2d", 0, 0.5, 0.5], ["Np", "4h", 0, 0.168, 0.5], ["Se", "4i", 0.2438, 0, 0.7442], ["Se", "8j", 0.2509, 0.3355, 0.7459]], "relaxed_in": "r²SCAN+rVV10", "starting_structure": "a calculated one from the Alexandria database"}, "values": {"magnetic_order": "ferromagnetic", "kind_of_order_is_decided_in_this_method": false, "net_moment_μB_per_formula_unit": 12.0, "magnetisation_T": 0.45, "site_moments_μB": {"Np1": 3.74, "Np2": 3.74, "Se1": -0.04, "Se2": -0.04}, "with_spin_orbit": {"sizes_of_spin_moments_μB": {"Np": 3.6}, "net_spin_moment_μB_per_formula_unit": 11.63}, "without_it_on_the_same_k_points": {"sizes_of_spin_moments_μB": {"Np": 3.74}, "net_spin_moment_μB_per_formula_unit": 12.0}, "list_of_orders_from_another_structure_or_filling": [{"order": "spins opposed in half of the Np2–Np2 pairs at 4.20 Å, 1/3 of the Np1–Np2 pairs at 4.22 Å and half of the Np2–Np2 pairs at 7.11 Å", "energy_meV_per_magnetic_atom": -195}, {"order": "spins opposed in none of the Np2–Np2 pairs at 4.20 Å, half of the Np1–Np2 pairs at 4.22 Å and none of the Np2–Np2 pairs at 7.11 Å", "energy_meV_per_magnetic_atom": -193}, {"order": "spins opposed in all of the Np2–Np2 pairs at 4.20 Å, 1/3 of the Np1–Np2 pairs at 4.22 Å and all of the Np2–Np2 pairs at 7.11 Å", "energy_meV_per_magnetic_atom": -193}, {"order": "parallel spins", "energy_meV_per_magnetic_atom": 0}]}, "ground_state": {"method": "r²SCAN+rVV10", "program": "dft", "energy_above_hull_meV_per_atom": 7}, "notes_on_the_results": {"notes": ["By their coarse meshes of k-points, the list's energies can be several meV off.", "The magnetic order is undecided, since an order that lay near or below parallel spins in rougher runs has no final run on this structure. The values are for the lowest that has one.", "This is the lowest state found from 14 collinear starts. The list's distances and energies, per Np, are from rougher runs with fewer k-points, on the structure to which parallel spins first relaxed. With the two compared states relaxed and with the full k-points, the best other state lies 10.3 meV per Np higher. The gap depends on the magnetic order: on the k-points of the final runs in r²SCAN+rVV10, an order with opposed spins at +10.3 meV per Np has a gap about 0.4 eV wider than the given order's. The list leaves out further states, from −193 up. In the list, the state at 0 is a metal.", "Parallel spins gain 210 meV per Np by a distortion that changes the crystal's symmetry, to which an opposed order led. Much of that gain may come from another filling of the f orbitals, and not from the atoms' moves.", "Another order, which lay 71 meV per Np below parallel spins in the rougher runs, has no final run on this state's structure. So their lead may be smaller.", "The list is from before parallel spins gained 210 meV per Np, so its differences hold much of that gain, and aren't couplings of the spins."]}}